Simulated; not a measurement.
{"formula": "Cu3As", "space_group": "Pm-3m", "property": "relaxed structure and formation energy", "method": {"name": "r²SCAN", "program": "dft", "known_error": "On compounds other than oxides and halides in our tests, it missed measured formation enthalpies by 0.06 eV per atom and volumes by 1.6% on average. Its competing phases and elements may have used any of our builds. Put on one zero, their energies agreed within 0.13 meV per atom in nine of ten, but about one magnetic run in fifty ended in another state."}, "notes": ["A learned potential took the relaxation's first steps, and DFT finished it. No distortion of lower symmetry was looked for, except any that an order of spins or orbitals brings, so the crystal may be unstable against one.", "The hull is built from a list of measured and predicted phases of these elements, in the same method. Most of those were relaxed by a learned potential and then loosely by DFT, which in a few left the potential's cell as it was.", "In our tests the cohesive energies of 22 transition metals missed by 0.4 eV per atom on average, and a compound carries its elements' errors in proportion.", "The states at the Fermi level are averaged over about 0.1 eV.", "The formation energy is relative to fcc Cu and black As (not its usual form).", "The relaxed crystal is itself among the listed phases, one from the Materials Project."], "structure": {"cell": {"a": 3.706}, "sites": [["Cu", "3c", 0, 0.5, 0.5], ["As", "1a", 0, 0, 0]], "relaxed_in": "r²SCAN", "before_relaxation": {"source": "a calculated one from the Materials Project", "space_group": "Pm-3m", "cell": {"a": 3.703}, "sites": [["Cu", "3c", 0, 0.5, 0.5], ["As", "1a", 0, 0, 0]]}}, "values": {"formation_energy_eV_per_atom": 0.043, "energy_above_hull_meV_per_atom": 46, "cohesive_energy_eV_per_atom": 3.6, "band_gap_eV": 0.0, "states_at_fermi_level_per_eV_per_atom": 0.28, "unenhanced_sommerfeld_coefficient_mJ_per_K2_per_mol_of_atoms": 0.66, "density_g_per_cm3": 8.66, "volume_Å3_per_atom": 12.73, "magnetic_order": "none", "dimensions_of_bonding": 3, "is_polar": false, "nearest_neighbours_Å": {"Cu–As": 2.62, "Cu–Cu": 2.62}, "neighbours": {"Cu": "8 Cu at 2.62 Å and 4 As at 2.62 Å", "As": "12 Cu at 2.62 Å [AsCu₁₂ cuboctahedron]"}, "lowest_mixture_of_other_formulas": [{"formula": "Cu", "share_of_atoms": 0.725}, {"formula": "CuAs10", "space_group": "P-1", "share_of_atoms": 0.275, "formation_energy_eV_per_atom": -0.011, "structure_is_by_analogy": true}], "energy_above_that_mixture_meV_per_atom": 46}, "measured": ["Measured on Cu3As (cubic, I-43d): density 8 g/cm³.", "Measured on Cu3As (domeykite, I-43d): density 7.81 g/cm³.", "Measured on Cu3As (domeykite, I-43d): density 7.93 g/cm³ (calculated from X-ray cell).", "Measured on Cu3As (phase not stated): formation enthalpy -11.715 kJ/mol (298.15 K).", "Measured on Cu3As (phase not stated): formation enthalpy -2.8 kcal/mol (298 K).", "Measured on Cu3As (P-3c1): volume 13.48 Å³/atom (diffraction)."], "notes_on_the_results": {"notes": ["Through its 4 As, Cu shares edges with 12 Cu, and corners with 20 Cu (Cu–As–Cu 120 to 180°).", "Another structure of this formula, a measured one (COD 9008266) in space group I-43d, lies 39 meV per atom below the crystal. That structure has a formation energy of 0.004 eV per atom and 13.7 Å³ per atom, and is listed with 32 atoms in its primitive cell. On its own mesh of k-points, that structure's gap is zero in r²SCAN.", "No lower state came from starting with parallel spins."]}, "run_times": {"relaxation_and_ground_state": ["The learned potential PET-MAD, first guess at the structure, which DFT may not use (4 atoms): 8 s on 4 vCPUs (AMD EPYC).", "r²SCAN single point, 4 runs (4 atoms): from 3 s (686 k-points, light settings) to 4 s (686 k-points, spin-polarised, light settings) on 4 vCPUs, summing to 15 s.", "r²SCAN relaxation, 2 runs (4 atoms): 8 s (686 k-points, 4 steps) and 17 s (4,394 k-points, 5 steps) on 4 vCPUs (Intel Xeon 6975P-C).", "r²SCAN single point with band energies (4 atoms, 864 k-points, bands at 146 k-points): 6 s on 4 vCPUs (Intel Xeon Gold 6455B).", "Together these used 3.6 vCPU-minutes."]}}